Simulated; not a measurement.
{"formula": "InAs", "space_group": "F-43m", "property": "core-level binding energy in X-ray photoemission", "of": {"line": "In 3d5/2"}, "method": {"name": "HSE06 without the valence electrons' spin–orbit coupling, with a core electron taken out of one atom in a supercell of 32 atoms, and the valence electrons relaxed (ΔSCF)", "program": "dft", "known_error": "In our tests without moments, this calculation in HSE06 put 15 measured lines of elements past Ti too low by 0.4 to 2.8 eV, so only differences between one element's crystals should be set against measurements."}, "notes": ["The hole leaves the supercell charged. The DFT code adds 0.16 eV for its periodic images, with the electrons' permittivity of 13.8 that it gives in r²SCAN.", "Counted from the valence band's top, an energy tells as much of that top as of the atom's charge, and a spectrum that is counted from the Fermi level would lie higher.", "The energies are the calculation's own, with no measured line to set their scale. In the supercell, the DFT code's search for a lower state of the electrons was off. Satellites, vibrations and surfaces are left out."], "caution": "The crystal's structure or ground state is in some doubt; see the notes after the results.", "values": {"binding_energy_from_the_valence_band_top_eV": 441.29, "counted_from": "the valence band's top"}, "structure": {"cell": {"a": 6.082}, "sites": [["In", "4a", 0, 0, 0], ["As", "4c", 0.25, 0.25, 0.25]], "relaxed_in": "r²SCAN+rVV10", "starting_structure": "a measured one from the Crystallography Open Database"}, "ground_state": {"method": "r²SCAN+rVV10", "program": "dft", "energy_above_hull_meV_per_atom": 0, "magnetic_order": "none"}, "notes_on_the_results": {"notes": ["The same calculation in plain r²SCAN gives 443.83 eV. Part of that difference is the core's own, and alike in all of the element's crystals.", "The remaining notes are on the crystal's structure and ground state.", "In r²SCAN+rVV10, a gap as narrow as this crystal's is often half the real one, or less."]}, "run_times": {"this_property": ["HSE06 single point (2 atoms, 128 k-points): 5 s on 16 vCPUs (Intel Xeon).", "r²SCAN DFPT permittivity and Born charges with their ground state (2 atoms, 8×8×8 k-mesh, 14×14×14 k-mesh for the density and further k-points of its own for the field's response): 28 s on 4 vCPUs (Intel Xeon).", "pydefect, image-charge correction: 3 s on 4 vCPUs (AMD EPYC).", "HSE06 ΔSCF core-level binding energy from a ground state and a spin-polarised core-hole run (32 atoms, 2×2×2 k-mesh): 7.9 min on 16 vCPUs (Intel Xeon).", "r²SCAN+rVV10 single point (2 atoms, 128 k-points): 5 s on 4 vCPUs (Intel Xeon).", "r²SCAN single point (2 atoms, 128 k-points): 7 s on 4 vCPUs (Intel Xeon).", "r²SCAN ΔSCF core-level binding energy from a ground state and a spin-polarised core-hole run (32 atoms, 2×2×2 k-mesh): 22 s on 16 vCPUs (Intel Xeon).", "Together these used 2.3 vCPU-hours."]}}